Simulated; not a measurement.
{"formula": "KNa3U2Se6", "space_group": "C2/m", "property": "refractive index and optical absorption", "method": {"name": "r²SCAN+rVV10 by independent particles, moved to HSE06's gap, without excitons, local fields, phonons or spin–orbit coupling", "program": "dft", "known_error": "We have no test on magnets, and in our tests on 54 other crystals with direct gaps over 1.2 eV, it missed the refractive index measured below the gap by 3% on average."}, "notes": ["Spin–orbit coupling, which is left out, splits a partly filled f shell, and may change the gap and this spectrum markedly.", "The onsets share the error of HSE06's gap. We have no test on such magnets, and in our tests on four magnetic dioxides of actinides HSE06 missed the measured gap by 0.3 eV on average.", "Coordinates of k are in the reciprocal axes of the conventional cell.", "The remaining notes are on the crystal's structure and ground state.", "A partly filled 5f shell has several states in r²SCAN, and a calculation can end in one that is up to 0.1 eV per atom above the lowest, with another gap and another ranking of the magnetic orders.", "The ground state's moments on uranium are the spins alone, without the orbital moments that spin–orbit coupling brings. The real moments on uranium, and their order, may be quite different, or they may vanish.", "r²SCAN puts the filled 5f levels of uranium too high and the empty ones too low, so the real gap may be much wider than r²SCAN's.", "With spin–orbit coupling a gap in r²SCAN+rVV10 is usually too narrow, so it needn't be nearer the real one than the gap without.", "r²SCAN+rVV10 can choose the wrong magnetic order, or give one to a crystal that really has none."], "caution": "Some of these results are doubtful; see the notes after them.", "values": {"refractive_index_at_long_wavelengths": 2.25, "electronic_permittivity": 5.07, "refractive_index_at_589_nm": 2.39, "refractive_index_at_589_nm_by_polarisation": {"at 16° from c": 2.21, "at 27° from a": 2.45, "along b": 2.51}, "birefringence_at_long_wavelengths": 0.188, "birefringence_at_589_nm": 0.299, "abbe_number": null, "onset_of_direct_absorption_at_1_per_μm_eV": 2.45, "onset_above_band_gap_eV": 0.03, "onset_of_direct_absorption_at_10_per_μm_eV": 2.91, "direct_absorption_at_589_nm_per_μm": 0, "efficiency_of_an_ideal_solar_cell_0.5_μm_thick_by_direct_absorption_percent": 11.0}, "structure": {"cell": {"a": 18.143, "b": 4.253, "c": 8.599, "beta": 101.31}, "sites": [["K", "2a", 0, 0, 0], ["Na", "2c", 0, 0, 0.5], ["Na", "4i", 0.3432, 0, 0.1649], ["U", "4i", 0.3352, 0, 0.6703], ["Se", "4i", 0.1731, 0, 0.5703], ["Se", "4i", 0.1772, 0, 0.1145], ["Se", "4i", 0.4863, 0, 0.7243]], "relaxed_in": "r²SCAN+rVV10", "starting_structure": "a calculated one from the Alexandria database"}, "ground_state": {"method": "r²SCAN+rVV10", "program": "dft", "energy_above_hull_meV_per_atom": 50, "magnetic_order": "antiferromagnetic"}, "notes_on_the_results": {"notes": ["Every transition is moved up by 1.74 eV, which makes the least direct gap 2.45 eV, as in HSE06. The band gap in HSE06 is 2.42 eV, and without phonons nothing is absorbed between the two.", "The transition across r²SCAN+rVV10's least direct gap, at the zone-boundary point k = (1, 0, 0), is forbidden or nearly so: its Kane energy 2|p|²/m is under 0.01 eV. The first transition at that point whose mean Kane energy is 1 eV or more lies 2.89 eV higher.", "Some polarisation reaches 1 per μm at 2.45 eV, and at 2.87 eV all of them do, a spread of 0.42 eV. The first polarisation lies along b and the last at 34° from a, 90° apart. In between, the strongest absorption falls back to 0.68 per μm, at 2.61 eV.", "Up to 9 eV, the mean ε₂, smoothed by 0.1 eV, has peaks of 0.79 at 2.9 eV, 2.9 at 3.9 eV and 6.0 at 6.0 eV.", "The mean index rises by 0.0778 from 656 to 486 nm, for an Abbe number of 17.9, which doesn't count, since the crystal absorbs at or near those wavelengths.", "Sunlight (AM1.5G) offers 7.3 mA/cm² above the band gap of 2.42 eV, of which a film 500 nm thick on a mirror, with no reflection at its front, absorbs 5.6. With only the radiative loss of a perfect absorber with that gap, a film's efficiency would be 11.0%. That is as uncertain as the absorption near the edge.", "The shift exceeds the gap that it corrects, so the strength of the absorption near the edge is uncertain. Where that absorption is strong, the index is uncertain too, even at long wavelengths. In a magnet one shift for all transitions is crude, and those within an ion's own shell, which colour many such crystals, are missing. With uranium, spin–orbit coupling could lower the edge by anything from almost nothing to about 1.2 eV, and no value from this spectrum is corrected for that. If p, d or f levels of uranium form a band edge, spin–orbit coupling mixes them, which can brighten a weak or forbidden transition, though not one that parity forbids, and can shrink the spread between polarisations. r²SCAN+rVV10 misplaces the f levels of uranium, so the transitions from or to them are unreliable."]}, "run_times": {"this_property": ["HSE06 single point with band energies, 2 runs (12 atoms, 25 k-points, bands at 7 k-points, spin-polarised): 12 to 42 min each on 16 vCPUs (Intel Xeon).", "PBEsol+U single point, 2 runs (12 atoms, 10 k-points, spin-polarised): 31 s to 3.3 min each on 4 vCPUs (Intel Xeon).", "PBEsol+U search for the lowest filling of the orbitals (12 atoms, 10 k-points, spin-polarised, light settings): 8.6 min on 4 vCPUs (Intel Xeon).", "r²SCAN+rVV10 single point with independent-particle optics, 2 runs (12 atoms, 144 k-points, spin-polarised): 14 min (1 k-point for the optics, 43 empty bands) and 28 min (83 empty bands, k·p interpolation between the k-points) on 16 vCPUs (Intel Xeon).", "Together these used 26 vCPU-hours."]}}